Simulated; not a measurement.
{"material": "amorphous Si₉₂Y₈ oxide", "family": "silicate glasses and oxynitrides", "design": {"base": "Si", "second": "Y", "second_percent": 8, "third": null, "third_percent": 0, "fourth": null, "fourth_percent": 0, "nitrogen": 0}, "nominal_atomic_percent": {"O": 66.22, "Si": 31.08, "Y": 2.7}, "method": "One cell of this glass, which learned potentials quenched from the melt and DFT then relaxed. One cell's values scatter about the glass's. Springs kept the hot anions from pairing. So fast a quench leaves more disorder than a real glass has, and the composition may really crystallise or unmix. VASP then calculated the cells in r²SCAN+rVV10 at one k-point, without spin. A cell counts as relaxed if no force is over 0.15 eV/Å. A learned potential proposes how the ions follow a strain or a field, and directions in which it slides are pinned. That can leave one cell's modulus a fifth too high. The moduli are Voigt's averages, an upper bound. Neighbours are counted within 1.32 times the cation's usual distance to its three nearest anions, and their means are over the cations. The mean bond length averages each kind of bond's median. The formation energy is from the elements' crystals and molecules, whose runs had their own cutoff and k-meshes, with no correction. The electrons' responses are plain r²SCAN's. The spectrum is of independent electrons on a finer mesh, with the empty bands raised by HSE06's shift. Tauc's line is fitted where α is 30,000 to 200,000 per cm, and no gap is given where it ends well below the cells' lowest transitions. The index is at 633 nm, from ε∞ in a finite field, with that spectrum's dispersion.", "check_against_measurements": {"summary": "Against measurements on dense films and bulk glasses of oxides and oxynitrides, this method's mean error, and its root-mean-square error in a change, were: density 1% low and 5% (45 cases); Young's modulus 18% low and 21% (29 cases); index 1% high and 3% (34 cases); dielectric constant κ 3% low and 37% (76 cases); Tauc gap 13% low and 23% (31 cases, and 1 with no value). Over amorphous materials of all sorts, they were 1% high and 2% for 50 bond lengths, and 1% high and 13% for 53 coordination numbers. No formation energy or thermal conductivity was compared.", "properties": {"density": {"bar": "met", "least_change_taken_as_resolved": "12%"}, "Young's modulus": {"bar": "missed, with an error in a change of 21% (23% among films), against a bar of 11% and 64% for predicting no change", "least_change_taken_as_resolved": "26%"}, "refractive index": {"bar": "missed, with an error in a change of 4.1% among films, against a bar of 3.5% and 19% for predicting no change", "least_change_taken_as_resolved": "7%"}, "dielectric constant κ": {"bar": "missed, with an error in a change of 37% (45% among films), against a bar of 15% and 90% for predicting no change", "least_change_taken_as_resolved": "57%"}, "Tauc gap": {"bar": "missed, with an error in a change of 23%, against a bar of 9% and 39% for predicting no change", "least_change_taken_as_resolved": "26%"}, "mean bond length": {"bar": "missed, with an error in a change of 2.7% among films, against a bar of 2% and 22% for predicting no change", "least_change_taken_as_resolved": "4%"}, "mean coordination number": {"bar": "missed, with an error in a change of 13% (15% among films), against a bar of 10% and 69% for predicting no change", "least_change_taken_as_resolved": "17%"}}}, "atoms_in_the_cell": {"O": 67, "Si": 32, "Y": 2}, "density_g_per_cm3": 2.461, "youngs_modulus_gpa": 81.619, "mean_coordination": 4.176, "mean_bond_length_angstrom": 1.7, "formation_energy_ev_per_atom": -3.02, "static_dielectric_constant": 4.659, "refractive_index": 1.505, "tauc_gap_ev": 6.772, "bulk_modulus_gpa": 52.267, "shear_modulus_gpa": 32.918, "electronic_dielectric_constant": 2.24, "hse06_gap_between_levels_at_gamma_ev": 6.415, "failures": [], "structure_from_the_learned_potential": {"cubic_cell_side_angstrom": 11.334, "positions_angstrom": {"O": [[7.774, 0.693, 0.103], [6.017, 0.311, 8.168], [0.998, 4.775, 9.815], [3.162, 2.664, 10.929], [10.34, 0.146, 10.568], [4.601, 3.835, 1.448], [11.134, 4.268, 0.755], [1.331, 2.291, 9.011], [4.906, 6.044, 11.267], [1.437, 4.38, 7.29], [6.573, 4.0, 11.074], [9.371, 2.694, 11.218], [8.795, 2.429, 6.639], [9.138, 5.327, 10.683], [11.234, 0.585, 6.174], [1.787, 0.512, 10.928], [8.482, 8.97, 4.09], [5.942, 5.362, 8.966], [6.494, 5.523, 1.974], [4.582, 2.005, 6.675], [10.02, 9.025, 2.008], [5.515, 2.724, 9.015], [4.994, 2.913, 4.126], [0.76, 9.31, 6.916], [0.255, 11.143, 1.397], [10.497, 3.511, 8.339], [2.468, 2.518, 2.19], [7.912, 3.751, 8.754], [5.442, 10.448, 5.994], [3.581, 4.301, 5.851], [3.59, 0.978, 8.953], [5.869, 11.004, 1.88], [8.47, 6.894, 8.547], [6.939, 1.572, 4.934], [1.95, 6.406, 5.567], [7.143, 7.114, 10.664], [5.009, 7.728, 9.099], [6.903, 1.978, 2.323], [8.314, 6.397, 3.643], [7.136, 8.807, 1.84], [3.254, 9.375, 4.563], [8.05, 11.246, 6.535], [1.452, 9.061, 2.724], [7.378, 3.981, 3.939], [0.687, 7.786, 9.176], [0.814, 10.395, 9.214], [7.008, 9.141, 7.704], [2.745, 0.05, 2.951], [9.764, 7.845, 10.646], [3.35, 6.178, 7.748], [5.705, 8.982, 3.947], [9.412, 1.083, 4.456], [8.848, 4.458, 1.854], [2.308, 4.789, 0.831], [0.564, 9.234, 0.032], [11.116, 10.406, 3.956], [0.556, 1.508, 3.676], [10.486, 7.375, 4.744], [4.108, 9.211, 2.022], [9.561, 9.129, 7.746], [4.6, 8.022, 6.369], [8.167, 7.406, 6.096], [2.763, 1.948, 4.811], [0.64, 6.693, 0.242], [2.926, 8.832, 8.25], [8.396, 11.023, 2.392], [8.975, 1.384, 9.0]], "Si": [[0.056, 7.876, 10.666], [9.109, 1.216, 10.657], [3.111, 3.407, 1.03], [5.713, 9.449, 2.38], [6.63, 10.589, 7.105], [3.975, 7.664, 7.848], [3.987, 2.813, 5.401], [4.907, 1.496, 8.17], [5.641, 4.861, 0.787], [8.649, 6.786, 10.145], [0.955, 5.135, 0.054], [6.532, 2.62, 3.781], [9.561, 4.204, 0.45], [0.749, 3.754, 8.592], [2.553, 5.34, 6.574], [2.917, 9.79, 2.978], [8.519, 9.407, 2.552], [2.464, 1.585, 9.946], [0.016, 9.915, 2.389], [7.233, 0.541, 1.652], [5.742, 6.616, 9.984], [8.916, 7.501, 4.67], [0.495, 10.856, 11.052], [4.766, 9.179, 5.255], [10.954, 0.587, 4.616], [2.14, 1.509, 3.389], [8.338, 8.155, 7.52], [6.474, 3.923, 9.444], [7.784, 5.12, 2.865], [8.336, 1.253, 5.63], [9.062, 2.826, 8.168], [1.334, 9.063, 8.386]], "Y": [[10.458, 10.974, 7.884], [1.0, 8.214, 5.089]]}}, "structure_relaxed_by_dft": {"cubic_cell_side_angstrom": 11.318, "positions_angstrom": {"O": [[7.743, 0.695, 0.079], [6.024, 0.324, 8.154], [0.986, 4.77, 9.812], [3.165, 2.665, 10.909], [10.32, 0.147, 10.549], [4.613, 3.818, 1.449], [11.131, 4.25, 0.771], [1.324, 2.287, 9.005], [4.895, 6.034, 11.252], [1.438, 4.374, 7.288], [6.578, 4.007, 11.053], [9.357, 2.687, 11.204], [8.774, 2.417, 6.614], [9.139, 5.314, 10.674], [11.214, 0.6, 6.162], [1.79, 0.51, 10.921], [8.47, 8.984, 4.086], [5.937, 5.371, 8.946], [6.49, 5.523, 1.974], [4.576, 2.005, 6.663], [10.008, 8.997, 2.005], [5.496, 2.734, 9.002], [4.979, 2.918, 4.119], [0.748, 9.314, 6.907], [0.242, 11.134, 1.396], [10.48, 3.508, 8.312], [2.473, 2.505, 2.181], [7.9, 3.747, 8.731], [5.432, 10.425, 5.991], [3.572, 4.302, 5.843], [3.585, 0.969, 8.938], [5.86, 10.984, 1.882], [8.463, 6.873, 8.538], [6.92, 1.552, 4.911], [1.95, 6.429, 5.594], [7.139, 7.105, 10.657], [5.001, 7.734, 9.1], [6.885, 1.983, 2.308], [8.295, 6.407, 3.637], [7.128, 8.781, 1.831], [3.25, 9.351, 4.555], [8.043, 11.213, 6.515], [1.452, 9.035, 2.705], [7.367, 3.975, 3.941], [0.694, 7.776, 9.168], [0.813, 10.382, 9.21], [6.996, 9.13, 7.722], [2.737, 0.038, 2.949], [9.753, 7.838, 10.636], [3.352, 6.16, 7.764], [5.701, 8.955, 3.943], [9.393, 1.065, 4.43], [8.837, 4.453, 1.863], [2.319, 4.787, 0.84], [0.567, 9.224, 0.045], [11.115, 10.383, 3.952], [0.549, 1.505, 3.654], [10.462, 7.374, 4.754], [4.104, 9.183, 2.012], [9.548, 9.114, 7.751], [4.609, 7.991, 6.363], [8.135, 7.415, 6.09], [2.754, 1.939, 4.803], [0.641, 6.685, 0.258], [2.922, 8.823, 8.221], [8.392, 11.011, 2.36], [8.96, 1.384, 8.978]], "Si": [[0.06, 7.865, 10.659], [9.089, 1.215, 10.634], [3.12, 3.401, 1.029], [5.707, 9.425, 2.374], [6.623, 10.57, 7.1], [3.974, 7.65, 7.843], [3.973, 2.812, 5.393], [4.9, 1.499, 8.159], [5.641, 4.857, 0.788], [8.644, 6.77, 10.138], [0.961, 5.127, 0.07], [6.515, 2.618, 3.771], [9.555, 4.192, 0.463], [0.744, 3.751, 8.586], [2.552, 5.339, 6.581], [2.914, 9.764, 2.967], [8.507, 9.396, 2.537], [2.465, 1.582, 9.934], [0.017, 9.893, 2.378], [7.216, 0.548, 1.634], [5.734, 6.617, 9.976], [8.891, 7.508, 4.668], [0.492, 10.845, 11.033], [4.762, 9.151, 5.25], [10.937, 0.586, 4.6], [2.135, 1.502, 3.378], [8.322, 8.142, 7.522], [6.465, 3.928, 9.424], [7.774, 5.118, 2.873], [8.318, 1.237, 5.606], [9.045, 2.823, 8.14], [1.332, 9.054, 8.372]], "Y": [[10.446, 10.959, 7.864], [0.989, 8.213, 5.082]]}}, "run_times": ["melt and quench on the learned potential PET-MAD-S 1.6 (with VASP's single points, to correct its pressure), 6 runs (98 to 101 atoms): 3,933 to 9,292 s each on 4 vCPUs (AMD EPYC, Intel Xeon).", "r²SCAN+rVV10 relaxation in VASP, 6 runs (98 to 101 atoms): 235 to 758 s each on 16 vCPUs (AMD EPYC, Intel Xeon).", "r²SCAN response to a field in VASP, 4 runs (98 to 101 atoms): 746 to 1,738 s each on 16 vCPUs (AMD EPYC, Intel Xeon).", "r²SCAN response to a field in VASP (again, by damped steps, as the Born charges had missed their sum rule), 3 runs (98 to 100 atoms): 1,736 to 2,509 s each on 16 vCPUs (AMD EPYC, Intel Xeon).", "r²SCAN+rVV10 force constants in VASP, 4 runs (98 to 101 atoms): 559 to 653 s each on 16 vCPUs (AMD EPYC, Intel Xeon).", "r²SCAN+rVV10 elastic constants in VASP, 6 runs (98 to 101 atoms): 814 to 1,884 s each on 16 vCPUs (AMD EPYC, Intel Xeon).", "HSE06 levels in VASP, 4 runs (98 to 101 atoms): 147 to 246 s each on 16 vCPUs (AMD EPYC).", "r²SCAN optical spectrum in VASP, 4 runs (98 to 101 atoms): 620 to 735 s each on 16 vCPUs (AMD EPYC)."]}